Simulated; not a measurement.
{"material": "amorphous ZrSiO₄", "defect": "Fe in place of Si", "method": "These results are calculated by density functional theory, in the hybrid HSE06 unless a key names another functional. The film is modelled by 6 periodic cells, with no surface, which were chosen from 8 for a low energy, a wide gap and few dangling bonds. First the learned potential PET-MAD-S 1.6 quenched them from the melt at about 70 K/ps, with springs to keep hot anions from pairing. r²SCAN then aged each by keeping whichever of over 100 local disturbances lowered it, and r²SCAN+rVV10 relaxed it to zero stress. Plain r²SCAN then relaxed its atoms once more. Each site is a random Si atom of a cell. The film only relaxes about the defect, and isn't melted or annealed with it, so an impurity that was there during growth may be bonded otherwise. Our plane-wave PAW DFT code relaxed each charge at fixed volume and spin, first in r²SCAN (500 eV) from distorted starts and from the neighbouring charges' structures, and then in HSE06 (450 eV) from the best of those, at Γ. Spin–orbit coupling and zero-point motion are left out. Charged cells have Kumagai and Oba's correction, and vertical levels that of Gake et al., both in our own code, with the film's dielectric constants from perturbation theory in r²SCAN, at Γ in one to three of its cells.", "known_error": "In our tests, mostly on vacancies, H and main-group guests in oxides and nitrides, a site's thermodynamic level in HSE06 moved by 0.05 eV in VASP at the same structures (root mean square), by 0.2 in a cell four times as large, and by 0.2 with 60% more starts, which moved a mean of six sites by 0.1. Most hardly moved, and a few by 1 eV or more. Those starts moved HSE06's vertical levels by 0.4 eV, and formation energies in both HSE06 and r²SCAN by 0.2, apart from two sites in Si₃N₄. Where we compared them, HSE06's gaps of such cells lay from about 1.5 eV under measured ones (SiO₂ and AlN) to about 1 over (Nb₂O₅), so whether a level near an edge is in a real film's gap isn't settled.", "check_against_measurements": "In HSE06, eleven vertical levels in amorphous oxides were 0.9 eV from measured absorption, photoemission and detrapping energies (root mean square), which misses our bar of 0.6, though an absorption also has the attraction that these leave out. The error in a change was 1.2 eV, against 2.1 for predicting none. HSE06's thermodynamic levels in two silicate glasses failed against redox potentials in melts: under 80% of pairs were in order, and changes were worse than predicting none. A melt compensates each charge and these cells don't, and the errors follow the defect's charge, by about 1 eV for each unit.", "warnings": [], "definitions": "A level is the Fermi level at which two relaxed charges are equal in energy, whatever barrier lies between them. A vertical level keeps the atoms of its first charge, and has no attraction between electron and hole. Each method's edges are its own highest filled and lowest empty levels of the same cell with nothing added. They can be tail states, and they and the film's own traps can lie on the miscoordinated atoms that a fast quench leaves. U is the level at which a charge gains an electron less that at which it loses one. It is given only at sites where every carrier is on or beside the defect, and the spin on the Fe changes in both steps with no bond between anions made or broken, so its mean needn't be the difference of the mean levels. A carrier counts as spread if under about half of it lies in a sphere of 15 atoms' volume. So small a cell can't hold a shallow, hydrogen-like state. A state with no unpaired electron is spin-restricted. Each method has its own state of each charge, which is the lowest that it found, except that one with a spread carrier has to be 0.7 eV lower to count, and one with a carrier trapped elsewhere 0.5 eV. Charges that weren't tried can be lower, as the film itself can trap further carriers. A bond is any contact within 0.45 Å of the covalent radii's sum that no third atom bridges at over 80°. Formation energies have the Fermi level at the method's own valence edge, and exchange atoms with bcc Fe and Si. They leave out what the glass itself gained, where undoing the defect shows a gain. If the Fe held all the change, its formal valence would be the charge plus 4. An atom's spin or share is that in its Voronoi cell.", "charges_tried": ["+1", "0", "−1", "−2", "−3"], "site": "5 of 6", "place_angstrom": [1.3, 5.62, 1.9], "bonds_of_the_Si_that_was_there_in_r2scan": "O at 1.63, O at 1.67, O at 1.67, O at 1.80, O at 1.83 Å", "the_host_cells_atoms_by_number_of_bonds_in_r2scan": {"O": {"2": 34, "3": 36, "4": 2}, "Si": {"4": 16, "5": 2}, "Zr": {"5": 5, "6": 8, "7": 3, "8": 2}}, "structure_before_relaxing_made_from_the_r2scan_host": {"lattice_angstrom": [[11.803, -0.205, 0.02], [-0.202, 11.29, 0.054], [0.018, 0.055, 11.088]], "positions_angstrom": {"O1": [4.84, 5.66, 4.87], "O2": [3.04, 10.7, 7.77], "O3": [6.92, 8.67, 2.44], "O4": [7.75, 3.06, 1.81], "O5": [8.9, 2.7, 4.24], "O6": [6.62, 10.91, 5.34], "O7": [11.42, 4.5, 10.16], "O8": [1.6, 6.0, 0.35], "O9": [10.36, 0.57, 4.8], "O10": [9.71, 6.46, 0.41], "O11": [6.8, 9.79, 11.01], "O12": [1.65, 3.48, 7.23], "O13": [2.8, 0.0, 2.19], "O14": [5.56, 0.78, 7.35], "O15": [2.53, 6.04, 6.78], "O16": [4.6, 2.65, 2.06], "O17": [0.1, 8.46, 0.09], "O18": [9.66, 9.51, 0.78], "O19": [3.45, 1.85, 8.62], "O20": [-0.08, 5.3, 6.83], "O21": [6.94, 4.26, 6.98], "O22": [9.38, 7.53, 2.69], "O23": [0.31, 4.27, 1.89], "O24": [11.56, 6.36, 2.24], "O25": [3.39, 4.48, 8.83], "O26": [10.3, 9.24, 7.21], "O27": [2.0, 6.81, 2.85], "O28": [7.68, 6.57, 7.93], "O29": [9.44, 4.84, 2.73], "O30": [5.14, 10.77, 2.9], "O31": [6.4, 9.01, 8.49], "O32": [1.45, 2.07, 1.13], "O33": [4.17, 3.37, 6.58], "O34": [1.29, 8.64, 7.42], "O35": [7.67, 7.07, 4.68], "O36": [1.55, 6.72, 8.95], "O37": [10.91, 10.2, 9.64], "O38": [3.96, 11.21, 5.28], "O39": [0.97, 7.35, 5.25], "O40": [2.26, 9.11, 3.93], "O41": [5.67, 1.91, 4.82], "O42": [4.54, 7.78, 3.48], "O43": [0.74, 11.01, 5.52], "O44": [7.66, 1.37, 10.82], "O45": [4.85, 11.05, 9.63], "O46": [0.52, 0.98, 3.12], "O47": [11.47, 2.11, 9.38], "O48": [3.8, 9.2, 0.56], "O49": [2.64, 4.49, 2.29], "O50": [7.05, 4.51, 3.92], "O51": [8.62, 11.03, 8.54], "O52": [10.36, 7.45, 4.99], "O53": [7.32, 6.33, 1.58], "O54": [0.27, 10.95, 0.82], "O55": [6.78, 4.69, 9.61], "O56": [3.39, 8.17, 6.28], "O57": [9.96, 2.01, 0.9], "O58": [9.12, 4.36, 8.5], "O59": [11.32, 9.68, 3.53], "O60": [10.05, 2.44, 6.69], "O61": [8.86, 8.61, 9.33], "O62": [8.16, 0.5, 2.21], "O63": [6.96, 7.34, 10.33], "O64": [5.2, 5.21, 2.16], "O65": [3.73, 7.69, 8.8], "O66": [4.67, 6.9, 11.0], "O67": [8.72, 9.48, 4.32], "O68": [11.48, 2.94, 4.62], "O69": [10.67, 6.86, 8.58], "O70": [4.23, 4.42, 11.19], "O71": [2.75, 2.14, 4.15], "O72": [1.81, 4.79, 4.79], "Si73": [9.73, 9.84, 8.59], "Si74": [7.65, 4.94, 8.26], "Si75": [3.2, 3.25, 7.83], "Si76": [4.25, 0.46, 8.34], "Si77": [2.5, 7.51, 7.68], "Si78": [9.95, 6.15, 1.97], "Si79": [5.6, 0.52, 5.74], "Si80": [1.34, 0.57, 1.73], "Si81": [8.29, 3.77, 3.19], "Si82": [4.1, 4.13, 1.69], "Si83": [11.12, 9.65, 0.08], "Si84": [11.67, -0.24, 4.31], "Si85": [10.16, 2.16, 5.12], "Si86": [7.5, 7.87, 8.85], "Si87": [8.97, 7.92, 4.28], "Si88": [8.39, 1.69, 1.14], "Si89": [1.41, 4.88, 6.36], "Zr90": [2.38, 10.02, 6.02], "Zr91": [6.99, 11.2, 9.65], "Zr92": [3.08, 6.81, 4.72], "Zr93": [0.36, 8.09, 3.58], "Zr94": [11.3, 7.53, 6.87], "Zr95": [6.24, 6.6, 3.38], "Zr96": [5.0, 8.76, 10.14], "Zr97": [8.11, 8.26, 0.83], "Zr98": [10.86, 3.55, 8.13], "Zr99": [7.22, 10.44, 3.47], "Zr100": [1.23, 3.14, 3.44], "Zr101": [3.76, 9.4, 2.48], "Zr102": [5.73, 3.96, 5.52], "Zr103": [11.62, 2.78, 11.2], "Zr104": [4.21, 1.22, 3.32], "Zr105": [3.13, 5.95, 10.06], "Zr106": [11.59, 6.54, 10.23], "Zr107": [6.14, 5.48, 0.19], "Fe108": [1.3, 5.62, 1.9]}}, "gap_in_hse06_ev": 5.63, "gap_in_r2scan_ev": 4.43, "levels": [{"charges": "+1/0", "above_valence_edge_in_hse06_ev": 1.05, "below_conduction_edge_in_hse06_ev": 4.58, "above_valence_edge_in_r2scan_ev": 0.19, "notes_on_hse06": ["Here a carrier lies mainly on the film's atoms beyond the defect's first neighbours at charge +1, in a trap that the film has anyway or that the defect made."]}, {"charges": "0/−1", "above_valence_edge_in_hse06_ev": 1.54, "below_conduction_edge_in_hse06_ev": 4.09, "above_valence_edge_in_r2scan_ev": 1.43}, {"charges": "−1/−2", "above_valence_edge_in_hse06_ev": 3.87, "below_conduction_edge_in_hse06_ev": 1.76, "above_valence_edge_in_r2scan_ev": 3.3}, {"charges": "−2/−3", "above_valence_edge_in_hse06_ev": 5.26, "below_conduction_edge_in_hse06_ev": 0.37, "above_valence_edge_in_r2scan_ev": 4.39, "notes_on_hse06": ["Here a carrier lies mainly on the film's atoms beyond the defect's first neighbours at charge −3, in a trap that the film has anyway or that the defect made."]}], "vertical_levels": [{"from_charge": "0", "to_charge": "−1", "above_valence_edge_in_hse06_ev": 2.99, "below_conduction_edge_in_hse06_ev": 2.64}, {"from_charge": "−1", "to_charge": "0", "above_valence_edge_in_hse06_ev": 0.34, "below_conduction_edge_in_hse06_ev": 5.29}, {"from_charge": "−1", "to_charge": "−2", "above_valence_edge_in_hse06_ev": 5.11, "below_conduction_edge_in_hse06_ev": 0.52}, {"from_charge": "−2", "to_charge": "−1", "above_valence_edge_in_hse06_ev": 2.54, "below_conduction_edge_in_hse06_ev": 3.09}], "u_by_charge_in_hse06_ev": {"−1": 2.34}, "gained_by_the_glass_itself_in_hse06_ev": 0.02, "states_in_hse06": [{"charge": "+1", "unpaired_electrons": 5, "carriers": "some trapped elsewhere in the film", "lowest_of_the_charges_tried_at_fermi_levels": "below 1.05 eV", "formation_energy_in_r2scan_ev": 4.67, "correction_included_in_hse06_ev": 0.24, "bonds_of_the_added_Fe": "O at 1.77, O at 1.80, O at 1.81, O at 1.86, O at 1.89 Å", "atoms_with_most_spin": [{"atom": "Fe108", "spin": 3.44}, {"atom": "O47", "spin": 0.77, "from_the_added_atom_angstrom": 5.2, "bonds": "Zr at 2.07, Zr at 2.14 Å"}, {"atom": "O8", "spin": 0.24, "from_the_added_atom_angstrom": 1.8, "bonds": "Fe at 1.81, Zr at 2.02, Zr at 2.22 Å"}, {"atom": "O7", "spin": 0.24, "from_the_added_atom_angstrom": 3.7, "bonds": "Zr at 2.03, Zr at 2.16, Zr at 2.20 Å"}], "other_minima": [{"uncorrected_energy_over_this_in_hse06_ev": 0.82, "unpaired_electrons": 3, "carriers": "on or beside the defect"}, {"uncorrected_energy_over_this_in_hse06_ev": 0.81, "unpaired_electrons": 5, "carriers": "on or beside the defect"}], "unpaired_electrons_tried_in_either_method": [1, 3, 5], "starts": {"HSE06": 6, "r²SCAN": 15}, "largest_force_ev_per_angstrom": 0.025, "relaxed_positions_of_atoms_that_moved_over_0.15_angstrom": {"O2": [3.4, 10.32, 7.98], "O7": [11.45, 4.33, 9.99], "O8": [1.6, 6.03, 0.17], "O10": [9.98, 6.23, 0.5], "O11": [7.1, 9.87, 11.18], "O12": [1.58, 3.42, 6.97], "O15": [2.5, 5.94, 6.64], "O17": [0.14, 8.45, -0.26], "O18": [9.78, 9.34, 0.8], "O19": [3.23, 1.65, 8.35], "O20": [-0.13, 5.3, 6.64], "O23": [0.24, 4.24, 1.71], "O24": [11.56, 6.33, 2.55], "O25": [3.11, 4.24, 8.87], "O26": [10.42, 9.39, 7.22], "O27": [2.1, 7.05, 2.71], "O28": [7.44, 6.66, 7.95], "O31": [6.26, 8.98, 8.8], "O36": [1.47, 6.57, 8.78], "O37": [10.81, 10.38, 9.66], "O45": [4.9, 11.25, 9.73], "O47": [11.54, 2.3, 9.25], "O54": [0.34, 10.81, 0.83], "O58": [8.99, 4.49, 8.4], "O61": [8.86, 8.68, 9.1], "O63": [7.37, 7.24, 10.46], "O65": [3.59, 7.57, 8.63], "O66": [4.77, 7.02, 10.62], "O69": [10.64, 6.75, 8.49], "O72": [1.73, 4.84, 4.59], "Si74": [7.48, 5.03, 8.26], "Si75": [3.04, 3.15, 7.71], "Si77": [2.38, 7.39, 7.54], "Si89": [1.34, 4.84, 6.17], "Zr91": [7.04, 11.19, 9.81], "Zr96": [4.45, 9.02, 9.75], "Zr98": [10.72, 3.81, 7.98], "Zr105": [3.13, 5.88, 9.93], "Zr107": [6.12, 5.65, 0.15]}}, {"charge": "0", "unpaired_electrons": 4, "carriers": "on or beside the defect", "lowest_of_the_charges_tried_at_fermi_levels": "above 1.05 eV and below 1.54 eV", "formation_energy_in_r2scan_ev": 4.86, "bonds_of_the_added_Fe": "O at 1.75, O at 1.80, O at 1.81, O at 1.88, O at 1.90 Å", "atoms_with_most_spin": [{"atom": "Fe108", "spin": 3.41}, {"atom": "O8", "spin": 0.23, "from_the_added_atom_angstrom": 1.8, "bonds": "Fe at 1.81, Zr at 2.00, Zr at 2.26 Å"}], "other_minima": [{"uncorrected_energy_over_this_in_hse06_ev": 0.75, "unpaired_electrons": 4, "carriers": "some trapped elsewhere in the film"}], "unpaired_electrons_tried_in_either_method": [0, 2, 4], "starts": {"HSE06": 2, "r²SCAN": 12}, "largest_force_ev_per_angstrom": 0.02, "relaxed_positions_of_atoms_that_moved_over_0.15_angstrom": {"O2": [3.43, 10.32, 7.98], "O8": [1.64, 6.06, 0.19], "O10": [9.89, 6.37, 0.52], "O11": [7.08, 9.83, 11.17], "O12": [1.61, 3.38, 6.98], "O17": [0.17, 8.44, -0.08], "O18": [9.77, 9.39, 0.82], "O19": [3.28, 1.64, 8.37], "O23": [0.29, 4.27, 1.72], "O24": [11.55, 6.35, 2.53], "O25": [3.05, 4.22, 8.93], "O26": [10.4, 9.38, 7.2], "O27": [2.11, 7.07, 2.75], "O31": [6.27, 8.91, 8.76], "O36": [1.47, 6.62, 8.8], "O45": [4.95, 11.23, 9.72], "O61": [8.85, 8.68, 9.14], "O63": [7.37, 7.21, 10.46], "O65": [3.61, 7.57, 8.64], "O66": [4.79, 7.0, 10.62], "O72": [1.73, 4.83, 4.64], "Si75": [3.06, 3.15, 7.75], "Si77": [2.39, 7.4, 7.55], "Si89": [1.34, 4.82, 6.22], "Zr91": [7.09, 11.18, 9.83], "Zr96": [4.5, 9.0, 9.76]}}, {"charge": "−1", "unpaired_electrons": 5, "carriers": "on or beside the defect", "lowest_of_the_charges_tried_at_fermi_levels": "above 1.54 eV and below 3.87 eV", "formation_energy_in_r2scan_ev": 6.29, "correction_included_in_hse06_ev": 0.04, "bonds_of_the_added_Fe": "O at 1.81, O at 1.92, O at 1.94, O at 1.95, O at 1.97 Å", "atoms_with_most_spin": [{"atom": "Fe108", "spin": 4.21}, {"atom": "O8", "spin": 0.19, "from_the_added_atom_angstrom": 1.8, "bonds": "Fe at 1.81, Zr at 1.97, Zr at 2.24 Å"}, {"atom": "O23", "spin": 0.16, "from_the_added_atom_angstrom": 1.9, "bonds": "Fe at 1.92, Zr at 2.07, Zr at 2.17 Å"}, {"atom": "O27", "spin": 0.13, "from_the_added_atom_angstrom": 1.9, "bonds": "Fe at 1.94, Zr at 2.12, Zr at 2.15, Zr at 2.63 Å"}], "unpaired_electrons_tried_in_either_method": [1, 3, 5], "starts": {"HSE06": 2, "r²SCAN": 17}, "largest_force_ev_per_angstrom": 0.036, "relaxed_positions_of_atoms_that_moved_over_0.15_angstrom": {"O2": [3.46, 10.29, 8.0], "O8": [1.66, 6.09, 0.1], "O10": [9.87, 6.42, 0.52], "O11": [7.12, 9.83, 11.18], "O12": [1.67, 3.33, 6.91], "O15": [2.52, 5.91, 6.66], "O17": [0.16, 8.44, -0.15], "O18": [9.78, 9.38, 0.83], "O19": [3.28, 1.6, 8.35], "O23": [0.23, 4.16, 1.76], "O24": [11.55, 6.41, 2.51], "O25": [3.0, 4.17, 8.93], "O26": [10.41, 9.43, 7.21], "O27": [2.15, 7.19, 2.82], "O28": [7.54, 6.62, 7.95], "O31": [6.26, 8.93, 8.78], "O33": [4.26, 3.41, 6.7], "O36": [1.45, 6.61, 8.74], "O38": [3.91, 11.3, 5.4], "O40": [2.3, 9.33, 4.04], "O43": [0.85, 11.09, 5.61], "O45": [4.94, 11.22, 9.75], "O54": [0.34, 10.8, 0.86], "O59": [11.34, 9.7, 3.69], "O61": [8.84, 8.7, 9.12], "O63": [7.36, 7.22, 10.44], "O65": [3.59, 7.56, 8.62], "O66": [4.78, 7.0, 10.6], "O71": [2.77, 2.17, 3.99], "O72": [1.74, 4.84, 4.61], "Si75": [3.08, 3.11, 7.73], "Si77": [2.38, 7.4, 7.52], "Si89": [1.36, 4.79, 6.2], "Zr91": [7.07, 11.17, 9.85], "Zr96": [4.46, 8.99, 9.76], "Zr100": [1.2, 3.15, 3.29], "Zr105": [3.13, 5.86, 9.89], "Zr107": [6.13, 5.62, 0.13]}}, {"charge": "−2", "unpaired_electrons": 4, "carriers": "on or beside the defect", "lowest_of_the_charges_tried_at_fermi_levels": "above 3.87 eV and below 5.26 eV", "formation_energy_in_r2scan_ev": 9.59, "correction_included_in_hse06_ev": 0.35, "bonds_of_the_added_Fe": "O at 1.91, O at 1.98, O at 1.99, O at 2.09, O at 2.13 Å", "atoms_with_most_spin": [{"atom": "Fe108", "spin": 3.65}], "unpaired_electrons_tried_in_either_method": [0, 2, 4], "starts": {"HSE06": 1, "r²SCAN": 25}, "largest_force_ev_per_angstrom": 0.021, "relaxed_positions_of_atoms_that_moved_over_0.15_angstrom": {"O1": [4.74, 5.58, 4.76], "O2": [3.5, 10.26, 8.0], "O7": [11.28, 4.43, 10.12], "O8": [1.68, 5.98, 0.04], "O9": [10.45, 0.64, 4.9], "O10": [9.9, 6.42, 0.65], "O11": [7.29, 9.84, 11.28], "O12": [1.85, 3.27, 6.72], "O13": [2.9, 0.05, 2.08], "O15": [2.48, 5.94, 6.6], "O16": [4.76, 2.6, 1.97], "O17": [0.17, 8.35, -0.18], "O18": [9.87, 9.24, 1.05], "O19": [3.31, 1.57, 8.32], "O20": [-0.04, 5.03, 6.83], "O21": [7.02, 4.47, 6.84], "O22": [9.3, 7.42, 2.95], "O23": [0.19, 3.92, 1.71], "O24": [11.57, 6.38, 2.67], "O25": [2.86, 4.11, 8.93], "O26": [10.53, 9.66, 7.4], "O27": [2.22, 7.4, 2.74], "O28": [7.56, 6.75, 7.95], "O29": [9.49, 4.8, 2.89], "O30": [5.04, 10.64, 2.97], "O31": [6.32, 9.01, 8.89], "O32": [1.27, 1.67, 0.72], "O33": [4.42, 3.47, 6.87], "O35": [7.43, 7.06, 4.8], "O36": [1.49, 6.61, 8.72], "O37": [10.87, 10.38, 9.95], "O38": [3.93, 11.35, 5.44], "O39": [0.84, 7.52, 5.21], "O40": [2.28, 9.51, 4.03], "O43": [0.89, 11.22, 5.66], "O44": [7.5, 1.44, 10.96], "O45": [4.93, 11.2, 9.78], "O47": [11.34, 2.11, 9.22], "O49": [2.73, 4.27, 2.22], "O51": [8.65, 11.23, 8.73], "O52": [9.96, 7.41, 5.47], "O54": [0.47, 10.4, 1.22], "O55": [6.57, 4.81, 9.47], "O56": [3.32, 8.1, 6.13], "O57": [9.9, 1.78, 0.84], "O58": [8.99, 4.51, 8.56], "O59": [11.27, 9.7, 3.97], "O60": [9.89, 2.53, 6.68], "O61": [8.91, 8.76, 9.19], "O62": [8.05, 0.51, 2.33], "O63": [7.41, 7.22, 10.47], "O65": [3.64, 7.52, 8.56], "O66": [4.77, 7.0, 10.6], "O67": [8.56, 9.43, 4.42], "O71": [2.75, 2.16, 3.93], "O72": [1.71, 4.91, 4.57], "Si73": [9.79, 10.1, 8.76], "Si74": [7.56, 5.11, 8.22], "Si75": [3.13, 3.1, 7.73], "Si76": [4.39, 0.38, 8.35], "Si77": [2.39, 7.4, 7.49], "Si78": [10.04, 6.13, 2.22], "Si82": [4.17, 4.06, 1.58], "Si83": [11.2, 9.48, 0.21], "Si84": [11.78, -0.13, 4.46], "Si86": [7.55, 7.94, 9.02], "Si87": [8.78, 7.86, 4.5], "Si89": [1.38, 4.74, 6.18], "Zr91": [7.06, 11.13, 9.93], "Zr93": [0.5, 8.3, 3.52], "Zr94": [11.21, 7.85, 6.92], "Zr96": [4.44, 8.97, 9.74], "Zr97": [8.21, 8.13, 1.03], "Zr98": [10.69, 3.61, 8.14], "Zr100": [1.16, 3.24, 3.31], "Zr101": [3.63, 9.29, 2.43], "Zr103": [11.51, 2.64, 11.12], "Zr105": [3.12, 5.81, 9.87], "Zr106": [11.66, 6.4, 10.14], "Zr107": [6.11, 5.63, 0.1]}}, {"charge": "−3", "unpaired_electrons": 5, "carriers": "some trapped elsewhere in the film", "lowest_of_the_charges_tried_at_fermi_levels": "above 5.26 eV", "formation_energy_in_r2scan_ev": 13.98, "correction_included_in_hse06_ev": 0.76, "bonds_of_the_added_Fe": "O at 1.93, O at 1.99, O at 1.99, O at 2.04, O at 2.07 Å", "atoms_with_most_spin": [{"atom": "Fe108", "spin": 3.65}, {"atom": "Zr101", "spin": 0.38, "from_the_added_atom_angstrom": 4.2, "bonds": "O at 2.02, O at 2.11, O at 2.12, O at 2.14, O at 2.29, O at 2.30 Å"}, {"atom": "Zr93", "spin": 0.28, "from_the_added_atom_angstrom": 3.1, "bonds": "O at 1.95, O at 1.97, O at 2.06, O at 2.12, O at 2.21 Å"}, {"atom": "O27", "spin": 0.11, "from_the_added_atom_angstrom": 2.0, "bonds": "Fe at 2.04, Zr at 2.09, Zr at 2.12, Zr at 2.30 Å"}], "unpaired_electrons_tried_in_either_method": [1, 3, 5], "starts": {"HSE06": 3, "r²SCAN": 24}, "largest_force_ev_per_angstrom": 0.015, "relaxed_positions_of_atoms_that_moved_over_0.15_angstrom": {"O2": [3.5, 10.27, 8.06], "O7": [11.24, 4.5, 10.15], "O8": [1.67, 5.97, 0.09], "O9": [10.45, 0.64, 4.94], "O10": [9.9, 6.46, 0.65], "O11": [7.26, 9.82, 11.2], "O12": [1.72, 3.32, 6.83], "O15": [2.48, 5.93, 6.63], "O16": [4.74, 2.54, 1.97], "O17": [0.21, 8.43, -0.1], "O18": [9.82, 9.31, 0.93], "O19": [3.29, 1.58, 8.33], "O22": [9.28, 7.47, 2.92], "O23": [0.09, 4.07, 1.73], "O24": [11.58, 6.46, 2.66], "O25": [2.92, 4.12, 8.94], "O26": [10.5, 9.49, 7.24], "O27": [2.33, 7.29, 2.77], "O28": [7.49, 6.66, 7.94], "O29": [9.48, 4.85, 2.91], "O30": [5.01, 10.65, 2.98], "O31": [6.31, 8.98, 8.83], "O32": [1.36, 1.96, 1.01], "O33": [4.3, 3.44, 6.77], "O35": [7.42, 7.07, 4.78], "O36": [1.5, 6.58, 8.77], "O38": [3.9, 11.37, 5.49], "O39": [0.91, 7.52, 5.16], "O40": [2.4, 9.45, 4.17], "O43": [0.88, 11.19, 5.68], "O45": [4.98, 11.24, 9.77], "O47": [11.46, 2.2, 9.27], "O48": [3.67, 9.2, 0.38], "O49": [2.74, 4.26, 2.2], "O52": [9.93, 7.33, 5.43], "O54": [0.31, 10.78, 0.91], "O55": [6.64, 4.72, 9.53], "O57": [9.96, 1.79, 0.87], "O58": [9.02, 4.48, 8.5], "O59": [11.29, 9.7, 3.89], "O61": [8.89, 8.67, 9.07], "O63": [7.41, 7.2, 10.45], "O65": [3.65, 7.5, 8.62], "O66": [4.78, 6.98, 10.65], "O67": [8.54, 9.44, 4.42], "O71": [2.72, 2.14, 3.95], "O72": [1.75, 4.89, 4.56], "Si75": [3.08, 3.11, 7.73], "Si76": [4.4, 0.41, 8.36], "Si77": [2.4, 7.38, 7.54], "Si78": [10.06, 6.18, 2.22], "Si82": [4.19, 4.01, 1.59], "Si84": [11.77, -0.15, 4.48], "Si87": [8.78, 7.87, 4.48], "Si89": [1.36, 4.78, 6.15], "Zr91": [7.1, 11.13, 9.86], "Zr93": [0.62, 8.37, 3.42], "Zr94": [11.25, 7.67, 6.84], "Zr96": [4.45, 8.98, 9.73], "Zr97": [8.21, 8.14, 1.0], "Zr98": [10.78, 3.68, 8.15], "Zr99": [7.05, 10.37, 3.47], "Zr100": [1.17, 3.21, 3.22], "Zr101": [3.52, 9.22, 2.4], "Zr105": [3.13, 5.81, 9.93]}}]}